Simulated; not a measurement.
{"formula": "Pd6Cu2Si", "space_group": "P4_2/mnm", "property": "plasma frequency and Fermi velocity", "method": {"name": "r²SCAN", "program": "The DFT code and BoltzTraP2 26.3.1", "known_error": "In our tests on 28 metals, its plasma frequencies missed the measured ones by 13% in the median and were mostly too high, most of all in the magnets Fe and FeSn, at 1.7 and 2.6 times the measured."}, "notes": ["BoltzTraP2 interpolated the bands from 1395 irreducible k-points. The sums over the Fermi surface are at 300 K, without spin–orbit coupling. The plasma frequency is Drude's, unscreened. All electrons are taken to have one mean free path λ, which isn't calculated. Correlations that make electrons heavier are left out."], "values": {"plasma_frequency_eV": 4.26, "rms_fermi_velocity_1e5_m_per_s": 5.82, "resistivity_times_mean_free_path_1e-16_ohm_m2": 16.7, "lowest_plasma_frequency_eV": 3.53, "highest_plasma_frequency_eV": 4.58, "resistivity_times_mean_free_path_along_best_axis_1e-16_ohm_m2": 15.1, "resistivity_times_mean_free_path_along_worst_axis_1e-16_ohm_m2": 21.5}, "structure": {"cell": {"a": 7.804, "c": 4.081}, "sites": [["Pd", "4f", 0.3746, 0.3746, 0], ["Pd", "8i", 0.0272, 0.3165, 0], ["Cu", "4g", 0.2992, 0.7008, 0], ["Si", "2a", 0, 0, 0]], "relaxed_in": "r²SCAN", "starting_structure": "a calculated one from the Open Quantum Materials Database"}, "ground_state": {"method": "r²SCAN", "program": "dft", "energy_above_hull_meV_per_atom": 0, "magnetic_order": "none"}, "notes_on_the_results": {"notes": ["The plasma frequency is 4.58 eV in the ab plane and 3.53 along c, with a root mean square of 4.26. On their own k-mesh, these sums have 0.28 states per eV and atom at the Fermi level.", "The resistivity times λ is 15.1 × 10⁻¹⁶ Ω m² in the ab plane and 21.5 along c, with a harmonic mean of 16.7."]}, "run_times": {"this_property": ["r²SCAN single point with band energies, 12 runs (18 atoms, 180 k-points): from 8 s (bands at 42 k-points) to 89 s (bands at 465 k-points) on 16 vCPUs, summing to 8.5 min.", "BoltzTraP2, band interpolation and Boltzmann transport, 5 runs (18 atoms, 10 bands): from 7 s (42 irreducible k-points) to 17 s (1,395 irreducible k-points) on 4 vCPUs (Intel Xeon), summing to 48 s.", "Together these used 2.3 vCPU-hours."]}}